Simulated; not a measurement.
{"formula": "ScFe2", "space_group": "P6_3/mmc", "property": "relaxed structure and ground state", "method": {"name": "revPBE+D3", "program": "dft", "in_general": "The crystal is relaxed with density functional theory in a plane-wave PAW code, using revPBE+D3, with spin. That is revPBE, a GGA functional, with the D3(BJ) correction for dispersion forces. DFT starts from a learned potential's guess (PET-MAD or PET-OMat) where that lies near the starting structure, and from the starting structure too where the guess goes far. A few collinear magnetic orders are tried wherever a moment survives, and the relaxation keeps the starting symmetry unless such an order lowers it. All this is at 0 K, for perfectly ordered crystals, without zero-point energy, spin–orbit coupling or a Hubbard U."}, "values": {"volume_Å3_per_atom": 13.41, "density_g_per_cm3": 6.47, "formation_energy_eV_per_atom": -0.298, "band_gap_eV": 0.0, "magnetic_order": "ferromagnetic", "net_spin_moment_μB_per_formula_unit": 2.52, "largest_atomic_spin_moment_μB": 1.61}, "structure": {"cell": {"a": 4.838, "c": 7.94}, "sites": [["Sc", "4f", "1/3", "2/3", 0.0626], ["Fe", "2a", 0, 0, 0], ["Fe", "6h", 0.8317, 0.6634, 0.25]], "relaxed_in": "revPBE+D3", "starting_structure": "a calculated one from the Materials Project", "before_relaxation": {"space_group": "P6_3/mmc", "cell": {"a": 4.988, "c": 8.138}, "sites": [["Sc", "4f", "1/3", "2/3", 0.0633], ["Fe", "2a", 0, 0, 0], ["Fe", "6h", 0.8331, 0.6662, 0.25]]}}, "notes_on_the_results": {"notes": ["Relaxed ScFe₂: space group P6_3/mmc, 12 atoms in the primitive cell, 13.41 Å³ per atom, 6.47 g/cm³", "Neighbours: Sc has 12 Fe at 2.84 Å and 4 Sc (3 at 2.96 and 1 at 2.98 Å). Fe1 has 6 Fe at 2.43 Å and 6 Sc at 2.84 Å [icosahedron]. Fe2 has 6 Fe (2 at 2.40, 2 at 2.43 and 2 at 2.44 Å) and 6 Sc at 2.84 Å [icosahedron].", "Formation energy: −0.298 eV per atom, from hcp Sc (space group P6_3/mmc) and ferromagnetic bcc Fe (space group Im-3m).", "Magnetism: ferromagnetic, with a net moment of 2.52 μB per formula unit (μ₀M = 0.729 T). The moments within atomic spheres, whose radii are about 0.4 of each atom's shortest bond and so grow with it, are Sc −0.35, Fe1 1.51, Fe2 1.61 μB. The opposed moments on Sc are too small to count in the order's name, and over 0.5 μB they would make it ferrimagnetic.", "This is the lowest state found from 18 collinear starts. On the structure relaxed from parallel spins, rougher runs with fewer k-points give the states these energies in meV per Fe, by the share of pairs that are opposed: parallel, 0; none of Fe2–Fe2 at 2.40 Å, half of Fe1–Fe2 at 2.43 Å and none of Fe1–Fe1 at 3.97 Å, +35; none of Fe2–Fe2 at 2.40 Å, half of Fe1–Fe2 at 2.43 Å and all of Fe1–Fe1 at 3.97 Å, +52. With each relaxed and with the full k-points, the best other state lies 32 meV per Fe higher. The list leaves out further states, from +57 up.", "Band gap (revPBE+D3): none, so it is a metal. The density of states at the Fermi level, averaged over about 0.1 eV, is 0.77 per eV per atom. Its spin polarisation is 24%, in favour of the majority spin."]}, "run_times": {"this_calculation": ["revPBE+D3 single point, 8 runs (12 atoms, spin-polarised): from 14 s (75 k-points) to 3.2 min (320 k-points, light settings) on 4 vCPUs (AMD EPYC), summing to 9.6 min.", "revPBE+D3 single point, 8 runs (spin-polarised, light settings): from 53 s (12 atoms, 320 k-points) to 7.2 min (24 atoms, 160 k-points) on 16 vCPUs, summing to 30 min.", "revPBE+D3 relaxation, 2 runs (12 atoms, 320 k-points, spin-polarised, 6 steps): 6 to 45 s each on 16 vCPUs (AMD EPYC).", "revPBE+D3 single point, 5 runs (12 atoms): from 9 s (320 k-points, light settings) to 58 s (700 k-points, spin-polarised) on 4 vCPUs (AMD EPYC), summing to 2.7 min.", "revPBE+D3 single point, 2 runs (24 atoms, spin-polarised, light settings): 16 s (160 k-points) and 26 s (120 k-points) on 16 vCPUs.", "revPBE+D3 single point, with its SCF unconverged (12 atoms, 320 k-points, spin-polarised, light settings): 3.6 min on 4 vCPUs (AMD EPYC).", "revPBE+D3 single point with band energies (12 atoms, 700 k-points, bands at 138 k-points, spin-polarised): 19 s on 16 vCPUs (Intel Xeon).", "s-dftd3, D3 dispersion energies at several volumes (12 atoms): 1 s on 4 vCPUs (AMD EPYC).", "Together these used 9.5 vCPU-hours."]}}